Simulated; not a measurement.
{"formula": "TlSrCrF6", "space_group": "Imma", "property": "refractive index and optical absorption", "method": {"name": "r²SCAN+U by independent particles, moved to HSE06's gap, without excitons, local fields, phonons or spin–orbit coupling", "program": "dft", "known_error": "We have no test on magnets, and in our tests on 54 other crystals with direct gaps over 1.2 eV, it missed the refractive index measured below the gap by 3% on average."}, "notes": ["In a magnet one shift for all transitions is crude, and those within an ion's own shell, which colour many such crystals, are missing. If p, d or f levels of Tl form a band edge, spin–orbit coupling mixes them, which can brighten a weak or forbidden transition, though not one that parity forbids, and can shrink the spread between polarisations.", "The onsets share the error of HSE06's gap. In our tests on 44 magnetic insulators of 3d metals, HSE06 missed the measured gap, mostly an edge of absorption, by 0.7 eV on average, and was usually too wide.", "Coordinates of k are in the reciprocal axes of the conventional cell.", "The remaining notes are on the crystal's structure and ground state.", "In our tests on five chlorides and bromides, the gap in r²SCAN with a U was up to 1.5 eV too narrow. We have tested no fluoride, whose gap may be several eV too narrow.", "r²SCAN+U can choose the wrong magnetic order, or give one to a crystal that really has none."], "caution": "The crystal's structure or ground state is in some doubt; see the notes after the results.", "values": {"refractive_index_at_long_wavelengths": 1.59, "electronic_permittivity": 2.52, "refractive_index_at_589_nm": 1.6, "refractive_index_at_589_nm_by_polarisation": {"along a": 1.59, "along b": 1.61, "along c": 1.61}, "birefringence_at_long_wavelengths": 0.028, "birefringence_at_589_nm": 0.029, "abbe_number": 52, "onset_of_direct_absorption_at_1_per_μm_eV": 5.15, "onset_above_band_gap_eV": 0.74, "onset_of_direct_absorption_at_10_per_μm_eV": 7.29, "direct_absorption_at_589_nm_per_μm": 0, "efficiency_of_an_ideal_solar_cell_0.5_μm_thick_by_direct_absorption_percent": 0.0}, "structure": {"cell": {"a": 7.356, "b": 8.009, "c": 10.037}, "sites": [["Tl", "4e", 0, 0.25, 0.5969], ["Sr", "4a", 0, 0, 0], ["Cr", "4c", 0.25, 0.25, 0.25], ["F", "4e", 0, 0.25, 0.1863], ["F", "4e", 0, 0.25, 0.8745], ["F", "16j", 0.2125, 0.083, 0.3805]], "relaxed_in": "r²SCAN+U (U = 1 eV on Cr)", "starting_structure": "a calculated one from the Alexandria database"}, "ground_state": {"method": "r²SCAN+U", "program": "dft", "energy_above_hull_meV_per_atom": 36, "magnetic_order": "ferromagnetic", "kind_of_order_is_decided_in_this_method": false}, "notes_on_the_results": {"notes": ["Every transition is moved up by 1.57 eV, which makes the least direct gap 4.53 eV, as in HSE06. The band gap in HSE06 is 4.41 eV, and without phonons nothing is absorbed between the two.", "The transition across r²SCAN+U's least direct gap, at the zone-boundary point k = (0, 0, 1), is forbidden or nearly so: its Kane energy 2|p|²/m is under 0.01 eV. No transition at that point up to 3.0 eV higher has a mean Kane energy of 1 eV.", "Direct absorption that is under 1 per μm, but can still matter in a thick piece, begins at the least direct gap of 4.53 eV.", "Some polarisation reaches 1 per μm at 5.08 eV, and at 5.98 eV all of them do, a spread of 0.90 eV. By axis, it is first reached at 5.08 eV along a, 5.64 eV along b and 5.97 eV along c. In between, the strongest absorption falls back to 2.0 per μm, at 5.76 eV.", "Up to 12 eV, the mean ε₂, smoothed by 0.1 eV, has peaks of 3.5 at 8.7 eV and 3.7 at 9.4 eV.", "The remaining notes are on the crystal's structure and ground state.", "The magnetic order is undecided, since the lowest states are too close to rank with confidence.", "The gap depends on the order: in r²SCAN+U and on the same k-points, another state, with opposed spins and no net moment, has a gap that is 0.16 eV wider."]}, "run_times": {"this_property": ["HSE06 single point with band energies (18 atoms, 3×3×3 k-mesh, bands at 5 k-points, spin-polarised): 38 s on 16 vCPUs (Intel Xeon).", "r²SCAN+U single point with independent-particle optics (18 atoms, 144 k-points, 72-point k-mesh for the optics, 163 bands, k·p interpolation between the k-points, spin-polarised): 51 s on 16 vCPUs (Intel Xeon).", "r²SCAN+U single point with independent-particle optics (18 atoms, 144 k-points, 1 k-point for the optics, 51 empty bands, spin-polarised): 35 s on 16 vCPUs (Intel Xeon).", "Together these used 33 vCPU-minutes."]}}